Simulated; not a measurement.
{"formula": "Ca6GaN5", "space_group": "P6_3/mcm", "property": "point defect", "of": {"defect": "Ca on Ga's site"}, "method": {"name": "r²SCAN supercell at one k-point, searched from several starting structures in PBEsol, relaxed in VASP, given its energies by single points in our DFT code, corrected for its size, and set against HSE06's band edges", "program": "VASP 6.6.1 for the supercells' structures, with our DFT code for their energies, our DFT code for the band edges and the permittivity, our DFT code for the search for higher spins, and pydefect 0.10.1 for the correction", "known_error": "This sort of defect wasn't checked systematically, but donors' levels deeper than 0.1 eV were 0.4 eV from measured ones on average, and anion vacancies' 0.6 eV; formation energies were 0.5 eV off for Schottky and Frenkel pairs, nearly all in halides, and a like calculation of neutral oxygen vacancies was 0.8 eV off. All those tests but the oxygen vacancies' had VASP's energies for the supercells, and not our DFT code's. For those energies the cells weren't relaxed again in our DFT code, which would usually change the energies only slightly."}, "notes": ["Charges from +3 to −1 were calculated, in a supercell of 72 atoms whose images lie 10.9 Å apart. There, at one mean-value k-point, away from Γ, VASP relaxed 22 defect structures with PBEsol, and then, with r²SCAN, the best at each charge that the defect held. A relaxation stops, often at its first step in the second functional, once it is predicted to gain under 4 meV more in the first or 8 meV in the second, and that gain is counted. One that runs out of steps may have up to 50 meV left. The size correction (after Kumagai and Oba) uses a static permittivity of 13.4 to 14.7 by axis."], "caution": "Some of these results are doubtful; see the notes after them.", "values": {"host_band_gap_eV": 1.63, "stable_charges": null, "transition_levels": [{"charges": "+3/+2", "above_valence_band_eV": null, "below_conduction_band_eV": null}, {"charges": "+2/-1", "above_valence_band_eV": null, "below_conduction_band_eV": null}], "formation_energy_with_fermi_level_at_valence_band_top_eV": {"+3": null, "+2": null, "-1": 4.07}, "formation_energy_with_fermi_level_in_mid_gap_eV": null, "growth_for_these_energies": {"favours_the_defect": "most", "chemical_potentials_from_elements_at_0_K_eV": {"Ca": -0.9, "Ga": -1.15}, "in_equilibrium_with": ["N₂ gas at 1000 K and 1 bar", "solid Ca₃N₂ from the Materials Project"]}, "opposite_growth": {"chemical_potentials_from_elements_at_0_K_eV": {"Ca": -0.85, "Ga": -0.59}, "in_equilibrium_with": ["solid Ca₃GaN₃ from the Materials Project", "solid Ca₅Ga₂N₄ from the Materials Project"], "adds_to_formation_energy_eV": 0.5}, "unpaired_electrons": {"+3": null, "+2": null, "-1": 0}}, "structure": {"cell": {"a": 6.287, "c": 12.131}, "sites": [["Ca", "12k", 0.4099, 0, 0.1228], ["Ga", "2a", 0, 0, 0.25], ["N", "4d", "1/3", "2/3", 0], ["N", "6g", 0.7036, 0, 0.25]], "relaxed_in": "r²SCAN", "starting_structure": "a calculated one from the Materials Project"}, "ground_state": {"method": "r²SCAN", "program": "our DFT code", "energy_above_hull_meV_per_atom": 0, "magnetic_order": "none"}, "notes_on_the_results": {"notes": ["Aligned by the mean electrostatic potential, HSE06's valence-band top lies 0.47 eV below r²SCAN's, and its conduction-band bottom 0.10 eV above r²SCAN's, whose gap is 1.06 eV with the supercell's settings. Unless it is said below, a deep level stays put while those edges move, so its depth changes by that edge's shift.", "The formation energies and levels are from single points in our DFT code with r²SCAN, at the same k-point, on the structures that VASP relaxed: the perfect cell's and the defect's at charges of +3, +2, +1, 0 and −1, and also as the trapped hole distorts it. The elements' energies are our DFT code's too, as the chemical potentials are. The structures, the spins, the orbitals that decide which states count and the relaxation that follows a capture are VASP's. So are r²SCAN's own gap and band edges above, and the energy by which the perfect crystal traps a carrier, which therefore compares only roughly with the energies here.", "At a charge of −1, it has 3 N at 2.20 Å, where Ga had 3 N at 1.86 Å, and lies 0.9 Å off the site. At a charge of +2, with one unpaired electron and 81% of the atoms' spin on two N, it has 3 N at 2.11 to 2.41 Å, where Ga had 3 N at 1.86 Å, and lies 1.2 Å off the site, and one N atom has moved 2.8 Å off its site, and two N have formed a bond of 1.29 Å. At a charge of +3, with two unpaired electrons and 78% of the atoms' spin on two N, it has 3 N at 2.14 to 2.43 Å, where Ga had 3 N at 1.86 Å, and lies 1.4 Å off the site, and one N atom has moved 2.8 Å off its site, and two N have formed a bond of 1.27 Å.", "Where a closed shell's last filled and first empty orbitals lay close in energy and were at least partly localised, our DFT code relaxed it in r²SCAN both without spin and as a triplet. For the charge of +3, where they lay 0.48 eV apart, the triplet was then relaxed in VASP too, and there it lies 0.16 eV lower than the closed shell, and so takes its place. No state with opposed spins and no net moment was sought.", "The following capture's numbers are only for information, and aren't settled, since one of its two states is never stable. At a charge of 0 the defect can capture an electron from the conduction-band bottom, which frees 0.82 eV. The atoms then move, by 1.7 amu^½ Å in mass-weighted distance, and give 0.51 eV to phonons, so the emission peaks at 0.31 eV. Of that relaxation, 0.21 eV is the correction for the cell's size, mostly for the ions' polarisation beyond it. The motion and its forces are only those within the cell. By the forces that set off that motion, the phonons' mean energy is 46 meV, and so the Huang–Rhys factor is 11. That makes the band 0.36 eV wide at half its height in the cold, and 0.43 eV at 300 K. The two states' parabolas cross 0.05 eV up, which is the classical barrier to capture without light. Any error in HSE06's gap passes into these energies. This capture is at the level (0/−1), 0.81 eV above the valence-band top and 0.82 eV below the conduction-band bottom. That isn't among the levels above, since the state at a charge of 0 didn't come out stable. In that state the hole traps itself. It is shared by two N, which close from 3.45 to 3.21 Å and hold 39% and 32% of its orbital. Stiff modes rule the phonons' mean energy, so the Huang–Rhys factor is a lower bound. By these energies so much of what the capture frees goes to phonons that it would hardly give light, so its peak and width are only for information. In our tests in GaN, this method's emission peaks were 0.15 to 0.9 eV too low.", "This method gives each carrier all of its band edge's move from r²SCAN to HSE06, or none of it, though a carrier may really take a part. Carriers that several atoms near the defect share are given none, which may leave the calculated state too low at a charge of +3, +2 and +1. So the energy at a charge of +3 or +1 turns on that, and isn't settled. That leaves the list of stable charges and the levels (+3/+2) and (+2/−1) unsettled.", "With the Fermi level at the valence-band top, the formation energy is 3.25 eV at a charge of 0. By these runs that charge is never stable.", "N₂ is taken as no richer than at 1000 K and 1 bar, and all else is at 0 K. The supercell's shape and volume were held, and the strain around this Ca reaches its images, so the formation energies may be too high or too low.", "By this method, the last hole at a charge of +3 is bound hardly more deeply, if at all, than one that traps itself in the perfect crystal, which gains 0.24 eV with its self-interaction avoided. So it may belong or pass to the host, and that charge may not be stable. Each charge's spin was chosen at a k-point that splits degenerate levels, and in PBEsol unless another came close there or a triplet was run as above, so a higher one may be the true one. Only the nearest neighbours are listed, so longer bonds may be left out.", "With two or more holes, this defect may have a lower structure than the search found, since the atoms around it can then bond or move in more ways than were tried. So the values that this is likeliest to change aren't given, and the others are for the structures that were found.", "The remaining notes are on the crystal's structure and ground state.", "At its size, the gap in r²SCAN is typically 20 to 40% too narrow, by our tests, and can be under half the real one."]}, "run_times": {"this_property": ["Our DFT code, r²SCAN single point (24 atoms, 32 k-points): 11 s on 4 vCPUs (AMD EPYC).", "Our DFT code, HSE06 single point with band energies (24 atoms, 75 k-points, bands at 1 k-point): 2.5 min on 16 vCPUs (AMD EPYC).", "Our DFT code, r²SCAN single point with band energies (24 atoms, 75 k-points, bands at 4 k-points): 15 s on 4 vCPUs (AMD EPYC).", "Our DFT code, r²SCAN DFPT Γ-point phonons, permittivity and Born charges with their ground state (24 atoms, 75 k-points, further k-points of its own for the field's response): 82 s on 16 vCPUs (AMD EPYC).", "pydefect, finite-size charge corrections, 37 runs: 2 to 5 s each on 4 vCPUs, summing to 98 s.", "Our DFT code, r²SCAN relaxation of a supercell's atoms, to compare its spins, 2 runs (72 atoms, 1 k-point): 1.7 min (2 steps) and 4.9 min (spin-polarised, 3 steps) on 4 vCPUs (Intel Xeon).", "Our DFT code, r²SCAN single point, 7 runs (72 atoms, 1 k-point): from 30 s to 3.5 min (spin-polarised, charged cell) on 4 vCPUs (Intel Xeon), summing to 14 min.", "Our DFT code, r²SCAN single point with band energies (24 atoms, 75 k-points, bands at 13 k-points): 33 s on 4 vCPUs (Intel Xeon).", "Its runs, timed or not, include those on the perfect crystal, and any on an element, but not those behind its hull of competing phases."]}}